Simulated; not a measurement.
{"title": "NH₂* + H* → NH* + H₂(g), at two neighbouring top atoms (In–NH₂ and In–H) on otherwise H-covered InN(0001)", "sort": "elimination from an adsorbed fragment", "process": "epitaxy on InN from the vapour, or its doping, pretreatment or contamination", "equation": "NH₂* + H* → NH* + H₂(g)", "surface": "H-covered InN(0001): the face that ends in In. Three top atoms in four bear H, except at the reacting site. The site is two neighbouring top atoms (In and In), of which the first bears NH₂ and the second H. In the equation, * marks a group on the surface.", "series": [{"series": "elimination from an adsorbed fragment, as the crystal changes (reaction: NH₂* + H* → NH* + H₂(g); face: (0001); cover of the other sites: H; site: two neighbouring top atoms)", "what_changes": "the crystal", "here": "InN, at two neighbouring top atoms (In–NH₂ and In–H), with one top atom in four uncovered"}, {"series": "elimination from an adsorbed fragment, as the reaction changes (crystal: InN; face: (0001); cover of the other sites: H; site: two neighbouring top atoms)", "what_changes": "the reaction", "here": "NH₂* + H* → NH* + H₂(g), at two neighbouring top atoms (In–NH₂ and In–H), with one top atom in four uncovered"}], "method": {"slab": "The slab has 8 atomic layers, and was built at the bulk's r²SCAN+rVV10 lattice constants. Its lowest two layers are held, as is the underside's ending of H on three dangling bonds in four and BF₃ on the fourth. The top's reconstruction and cover were chosen, and weren't tested against others. For this record DFT relaxed all but the 45 held atoms of the slab's 128 (In₄₈B₃N₄₉H₁₉F₉), in a periodic cell of 12.25 by 12.25 Å at 120° (1.30 nm²) that is 30 Å high.", "dft": "Plane-wave PAW DFT in our DFT code, with a cutoff of 570 eV (around which the plane waves fade out), a 2×2 mesh of k-points shifted from Γ by 0.5 and 0.5 of a step, Gaussian smearing of 0.02 eV and a dipole correction. Each gas is one molecule in a box, at the same cutoff. Structures were converged on r²SCAN+rVV10's own forces, to 0.03 eV/Å unless a doubt says otherwise, by our optimiser, in which a learned potential only chooses the next point. Each energy is then a single point with a search for lower electronic states, magnetic ones included. The values in HSE06-D3(BJ), rev-vdW-DF2 and RPBE are such single points on r²SCAN+rVV10's structures, and not those methods' own minima or saddles. RPBE has no dispersion term, so can put a state that dispersion binds, as it does a large adsorbed molecule, far too high.", "search": "Paths were searched with the potential PET-MAD (PET-MAD-S 1.6, learned from r²SCAN without spin), with D3(BJ) added. From 4 choices of reacting atoms it relaxed 96 poses with the bonds half made, tried to climb from 4 of them to saddles, and drove the bonds from 10 other starts, and found 14 paths, repeats included. The choices were of these sorts: the group's H leaves with the other site's H; the group's H leaves with the other site's H, and its N atom bonds to that site. 3 of the lowest paths were then tried in DFT. The record gives one that runs downhill from the gas if there is one, and otherwise the lowest, preferring those without side reactions. Each saddle has a negative curvature in DFT, and was followed down on both sides. A lower path, or another reaction altogether, may exist.", "zero_point_terms": "They are harmonic, from the vibrations of 10 atoms at and around the reacting bonds, with all the others held. Each is for r²SCAN+rVV10's own states, and needn't suit a method whose value is between others."}, "known_errors": ["This sort of step hasn't been checked against measurements. Where 17 of our saddles' energies from the gas were set against experiments, mostly for small molecules on silicon and metals, r²SCAN+rVV10 was off by 0.38 eV on average (70% of their mean size), and too low in 16. On the same structures the error was 0.30 eV (55%) in rev-vdW-DF2, 0.28 eV (51%) in RPBE.", "In 94 random steps of this kind, a second search with two to four times the tries found a path more than 0.1 eV lower, or one with no barrier, in 6, where barriers averaged 1.0 eV. Six slower ones hadn't ended, and neither search can find a mechanism that wasn't among its routes.", "On our structures, mostly of non-metals, VASP's single points repeated 133 of r²SCAN+rVV10's barriers to 0.008 eV on average (1% of their mean size), and 159 reaction energies to 0.012 eV (1%). A finer k-mesh moved such values by under 0.01 eV on average (under 1%), and by 0.17 eV at most.", "Energies are electronic ones, extrapolated to no smearing, with no zero-point, thermal or entropy terms and no spin–orbit coupling. They hold for this slab and coverage, and the slab's size wasn't varied for this case."], "doubts": ["Some of these results are doubtful; see the notes after them."], "reacting_bonds": {"site_and_mechanism": "the group's H leaves with the other site's H", "bonds_to_form": ["H128–H125"], "bonds_to_break": ["N126–H128", "In3–H125"]}, "outcome": "One saddle was found on the path.", "values": [{"quantity": "barrier", "definition": "The energy of the saddle less that of the surface before the step.", "eV": {"r²SCAN+rVV10": 1.78, "HSE06-D3(BJ)": 1.91, "rev-vdW-DF2": 1.68, "RPBE": 1.69}, "agreement": "The slab's 3 methods with dispersion span 0.23 eV, or 13% of r²SCAN+rVV10's value.", "zero_point_term_to_add_eV": {"r²SCAN+rVV10": -0.13}}, {"quantity": "reverse barrier", "definition": "The energy of the saddle less that of the path's end.", "eV": {"r²SCAN+rVV10": 0.64, "HSE06-D3(BJ)": 0.63, "rev-vdW-DF2": 0.68, "RPBE": 0.74}, "agreement": "The slab's 3 methods with dispersion span 0.05 eV, or 8% of r²SCAN+rVV10's value.", "zero_point_term_to_add_eV": {"r²SCAN+rVV10": 0.02}}, {"quantity": "reaction energy", "definition": "The energy of the products apart less that of the surface before the step. It's negative where the step releases energy. The surface after was relaxed from this path's end, and may not be in its lowest form.", "eV": {"r²SCAN+rVV10": 1.24, "HSE06-D3(BJ)": 1.4, "rev-vdW-DF2": 1.08, "RPBE": 0.92}, "agreement": "The slab's 3 methods with dispersion agree on the sign, and span 0.32 eV, or 26% of r²SCAN+rVV10's value. RPBE, without dispersion, has the same sign as r²SCAN+rVV10.", "zero_point_term_to_add_eV": {"r²SCAN+rVV10": -0.22}}, {"quantity": "reaction energy before anything leaves", "definition": "The energy of the path's end less that of the surface before the step.", "eV": {"r²SCAN+rVV10": 1.14, "HSE06-D3(BJ)": 1.27, "rev-vdW-DF2": 1.0, "RPBE": 0.95}, "agreement": "The slab's 3 methods with dispersion agree on the sign, and span 0.27 eV, or 24% of r²SCAN+rVV10's value. RPBE, without dispersion, has the same sign as r²SCAN+rVV10.", "zero_point_term_to_add_eV": {"r²SCAN+rVV10": -0.15}}, {"quantity": "desorption energy of what leaves", "definition": "The energy of the products apart less that of the path's end. It includes the surface's relaxation afterwards, and no barrier to it was searched for.", "eV": {"r²SCAN+rVV10": 0.1, "HSE06-D3(BJ)": 0.13, "rev-vdW-DF2": 0.08, "RPBE": -0.03}, "agreement": "The slab's 3 methods with dispersion agree on the sign, and span 0.05 eV.", "zero_point_term_to_add_eV": {"r²SCAN+rVV10": -0.08}}], "rate_constants": {"about": "log₁₀ of rates in s⁻¹ over one saddle at one site, by harmonic transition-state theory. Each takes its method's energies, and r²SCAN+rVV10's quantum vibrations of the atoms that the zero-point terms cover, with those under 50 cm⁻¹ raised to that. The spread is that of the methods with dispersion. It isn't the whole error, since tunnelling, other paths, anharmonic motion and the other atoms' entropy are left out. None is given where a barrier is too low for the theory, or from a molecule that the method binds by under 3kT. They haven't been checked against measurements, and aren't rates of growth or etching.", "tables": [{"of": "From the surface before the step over the saddle.", "rates": [{"celsius": 400, "log10_per_second": {"r²SCAN+rVV10": 0.6, "HSE06-D3(BJ)": -0.4, "rev-vdW-DF2": 1.3, "RPBE": 1.3}, "spread_in_decades": 1.7}, {"celsius": 550, "log10_per_second": {"r²SCAN+rVV10": 2.9, "HSE06-D3(BJ)": 2.1, "rev-vdW-DF2": 3.5, "RPBE": 3.5}, "spread_in_decades": 1.4}, {"celsius": 700, "log10_per_second": {"r²SCAN+rVV10": 4.5, "HSE06-D3(BJ)": 3.8, "rev-vdW-DF2": 5.0, "RPBE": 5.0}, "spread_in_decades": 1.2}]}]}, "states": {"about": "All of these are r²SCAN+rVV10's, unless a key names another method. An atom's number is its place in the cell, and a bonded neighbour is any atom within about 1.3 times the sum of the covalent radii, which at a saddle can be a mere contact. Energies count from the surface before the step, with any arriving gas far away. An imaginary wavenumber is from DFT's curvature along a direction that the optimiser's model gave, so its size is a lower limit. Stiff vibrations are the harmonic ones above 1300 cm⁻¹, of the atoms around the reacting bonds alone. A slab's gap and edges are those of the whole thin slab at its k-points, surface states and underside included, so they aren't the material's own. Those points omit Γ, so they can overstate even the slab's gap, and serve only to compare states. Where a molecule has no bound empty level, its LUMO is a state of its box. The dipole is the whole cell's, and is positive where its positive end is on top.", "in_order": [{"state": "the surface before the step", "is": "a minimum", "energy_eV": 0.0, "lengths_Å": {"H128–H125": 2.27, "N126–H128": 1.02, "In3–H125": 1.74}, "stiff_vibrations_per_cm": [1538, 1740, 3423, 3518], "bonded_neighbours_Å": {"In3": "H125 1.74, N13 2.18, N15 2.19, N17 2.19", "H125": "In3 1.74", "N126": "H128 1.02, H127 1.02, In6 2.28, In1 2.28", "H128": "N126 1.02"}, "bader_charges_e": {"In3": 1.41, "H125": -0.37, "N126": -1.27, "H128": 0.39}, "gap_eV": {"r²SCAN+rVV10": 1.36, "HSE06-D3(BJ)": 1.98}, "band_edges_from_the_vacuum_eV": {"r²SCAN+rVV10": {"highest_filled": -6.23, "lowest_empty": -4.87}, "HSE06-D3(BJ)": {"highest_filled": -6.67, "lowest_empty": -4.68}}, "dipole_e_Å": 1.06}, {"state": "the path's start", "is": "a minimum", "energy_eV": 0.0, "lengths_Å": {"H128–H125": 2.28, "N126–H128": 1.02, "In3–H125": 1.74}}, {"state": "the saddle", "is": "a saddle", "energy_eV": 1.78, "lengths_Å": {"H128–H125": 0.83, "N126–H128": 1.79, "In3–H125": 2.15}, "angles_deg": {"N126–H128–H125": 170, "In3–H125–H128": 80}, "imaginary_wavenumber_per_cm": 541, "stiff_vibrations_per_cm": [2966, 3449], "bonded_neighbours_Å": {"In3": "N13 2.11, N17 2.12, N15 2.15, H125 2.15, H128 2.17", "H125": "H128 0.83, In3 2.15", "N126": "H127 1.02, In6 2.18, In1 2.18", "H128": "H125 0.83, In3 2.17"}, "bader_charges_e": {"In3": 1.57, "H125": -0.21, "N126": -1.33, "H128": 0.18}, "gap_eV": {"r²SCAN+rVV10": 1.04, "HSE06-D3(BJ)": 1.66}, "dipole_e_Å": 1.04}, {"state": "the path's end", "is": "a minimum", "energy_eV": 1.14, "lengths_Å": {"H128–H125": 0.75, "N126–H128": 3.69, "In3–H125": 3.18}, "stiff_vibrations_per_cm": [3481, 4327], "bonded_neighbours_Å": {"In3": "N13 2.16, N17 2.17, N15 2.20, N126 2.24", "H125": "H128 0.75", "N126": "H127 1.02, In6 2.23, In3 2.24, In1 2.24", "H128": "H125 0.75"}, "bader_charges_e": {"In3": 1.56, "H125": -0.01, "N126": -1.35, "H128": 0.0}, "gap_eV": {"r²SCAN+rVV10": 1.33, "HSE06-D3(BJ)": 1.95}, "dipole_e_Å": 1.12, "other_bonds_since_the_reactants": "In3–N126 formed"}, {"state": "the surface after the step", "is": "a minimum", "stiff_vibrations_per_cm": [3481], "bonded_neighbours_Å": {"In3": "N13 2.16, N17 2.16, N15 2.20, N126 2.23", "N126": "H127 1.02, In6 2.23, In3 2.23, In1 2.24"}, "bader_charges_e": {"In3": 1.55, "N126": -1.35}, "gap_eV": {"r²SCAN+rVV10": 1.33, "HSE06-D3(BJ)": 1.95}, "band_edges_from_the_vacuum_eV": {"r²SCAN+rVV10": {"highest_filled": -6.17, "lowest_empty": -4.85}, "HSE06-D3(BJ)": {"highest_filled": -6.59, "lowest_empty": -4.65}}, "dipole_e_Å": 1.1, "other_bonds_since_the_reactants": "In3–N126 formed"}, {"state": "the leaving gas", "is": "a molecule of H₂", "lengths_Å": {"H128–H125": 0.74}, "stiff_vibrations_per_cm": [4429], "bonded_neighbours_Å": {"H125": "H128 0.74", "H128": "H125 0.74"}, "bader_charges_e": {"H125": 0.0, "H128": 0.0}, "homo_lumo_gap_eV": {"r²SCAN+rVV10": 10.91, "HSE06-D3(BJ)": 11.49}}]}, "structures": {"about": "Positions in Å of the reacting groups and the atoms that hold them, with the vacuum along +z. The slab is periodic in its plane, so two bonded atoms may be printed a cell apart. The minima and saddles are r²SCAN+rVV10's.", "the path's start": "In1 4.08 0.15 17.20; In3 0.98 1.76 17.38; In6 4.06 3.36 17.20; N13 2.02 0.02 16.58; N15 -1.04 1.73 16.53; N17 2.02 3.52 16.57; H125 0.85 1.82 19.11; N126 3.90 1.76 18.82; H127 4.74 1.76 19.40; H128 3.10 1.75 19.45", "the saddle": "In1 4.08 0.18 17.30; In3 1.08 1.76 17.07; In6 4.07 3.33 17.30; N13 2.03 -0.04 16.52; N15 -1.01 1.74 16.58; N17 2.03 3.57 16.52; H125 0.90 1.76 19.22; N126 3.45 1.76 18.67; H127 3.91 1.76 19.59; H128 1.73 1.76 19.15", "the path's end": "In1 4.00 0.15 17.24; In3 1.21 1.76 17.24; In6 3.99 3.37 17.23; N13 1.99 -0.08 16.44; N15 -0.91 1.75 16.66; N17 1.99 3.62 16.44; H125 -0.57 2.34 19.80; N126 3.07 1.76 18.48; H127 3.07 1.75 19.50; H128 -0.14 2.96 19.85"}, "notes_on_the_results": {"doubts": ["As relaxed, the surface differs from the surface as it was built and described: it has gained 1 In–N bond."]}, "run_times": ["relaxations with the learned potential PET-MAD and D3(BJ) (128 atoms): 89 s on 8 vCPUs (Intel Xeon).", "search for the step's paths with the learned potential PET-MAD and D3(BJ) (128 atoms): 865 s on 16 vCPUs (AMD EPYC).", "r²SCAN+rVV10 relaxation in our DFT code, with the learned potential PET-MAD choosing the steps, 2 runs (126 to 128 atoms): 77 to 107 s each on 16 vCPUs (AMD EPYC).", "r²SCAN+rVV10 single point in our DFT code, with a search for lower electronic states, 6 runs (126 to 128 atoms): 181 to 1,210 s each on 16 vCPUs (AMD EPYC, Intel Xeon).", "r²SCAN+rVV10 search for saddles and their ends in our DFT code, with the learned potential PET-MAD choosing the steps (128 atoms): 5,012 s on 16 vCPUs (Intel Xeon).", "r²SCAN+rVV10 relaxation of a molecule in our DFT code, with the learned potential PET-MAD choosing the steps (2 atoms): 19 s on 8 vCPUs (Intel Xeon).", "r²SCAN+rVV10 single point of a molecule in our DFT code, with a search for lower electronic states (2 atoms): 20 s on 8 vCPUs (AMD EPYC).", "rev-vdW-DF2 single point of a molecule in our DFT code, with a search for lower electronic states (2 atoms): 12 s on 8 vCPUs (AMD EPYC).", "RPBE single point of a molecule in our DFT code, with a search for lower electronic states (2 atoms): 7 s on 8 vCPUs (AMD EPYC).", "HSE06-D3(BJ) single point of a molecule in our DFT code, with a search for lower electronic states (2 atoms): 12 s on 8 vCPUs (AMD EPYC 9755).", "rev-vdW-DF2 single point in our DFT code, with a search for lower electronic states (128 atoms): 114 s on 16 vCPUs (AMD EPYC).", "RPBE single point in our DFT code, with a search for lower electronic states (128 atoms): 132 s on 16 vCPUs (AMD EPYC).", "HSE06-D3(BJ) single point in our DFT code, with a search for lower electronic states (128 atoms): 29 s on one H200.", "rev-vdW-DF2 single points on 3 structures in our DFT code, with a search for lower electronic states (128 atoms): 1,086 s on 16 vCPUs (Intel Xeon).", "RPBE single points on 3 structures in our DFT code, with a search for lower electronic states (128 atoms): 549 s on 16 vCPUs (AMD EPYC).", "HSE06-D3(BJ) single points on 3 structures in our DFT code, with a search for lower electronic states (128 atoms): 93 s on one H100.", "r²SCAN+rVV10 force constants by finite differences in our DFT code, 4 runs (126 to 128 atoms): 1,255 to 3,459 s each on 16 vCPUs (AMD EPYC, Intel Xeon).", "r²SCAN+rVV10 force constants by finite differences in our DFT code (2 atoms): 25 s on 8 vCPUs (AMD EPYC)."]}